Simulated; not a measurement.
{"formula": "Na(C2H5O2N)(NO3)", "space_group": "Cc", "property": "Pockels effect", "method": {"name": "r²SCAN perturbation theory for χ⁽²⁾, the Raman tensors, the Born charges and the vibrations at Γ, in a clamped cell at 0 K and at low optical frequency", "program": "The DFT code, with our own scripts for combining those by Veithen, Gonze and Ghosez's formula", "known_error": "The error of these figures isn't known, since our tests against measurement counted no such run."}, "notes": ["The groups that contain hydrogen are held in one orientation here. In a real crystal such groups often turn or are disordered, which can average their share of the effect away.", "The remaining notes are on the crystal's structure and ground state.", "The gap in r²SCAN is typically 20 to 30% too narrow, by our tests."], "caution": "Some of these results are doubtful; see the notes after them.", "values": {"largest_r_pm_per_V": null, "largest_n3r_pm_per_V": null, "largest_n3r_over_the_permittivity_along_the_field_pm_per_V": null}, "structure": {"cell": {"a": 14.257, "b": 5.23, "c": 9.041, "beta": 119.05}, "sites": [["Na", "4a", 0, 0.2454, 0], ["C", "4a", 0.2216, 0.3073, 0.7894], ["C", "4a", 0.2416, 0.4084, 0.2853], ["O", "4a", 0.0083, 0.0333, 0.277], ["O", "4a", 0.1835, 0.2959, 0.1479], ["O", "4a", 0.3158, 0.3088, 0.4169], ["O", "4a", 0.4831, 0.2378, 0.9551], ["O", "4a", 0.4901, 0.0542, 0.7456], ["N", "4a", 0.2855, 0.1978, 0.9607], ["N", "4a", 0.4938, 0.2529, 0.8253], ["H", "4a", 0.1369, 0.271, 0.7438], ["H", "4a", 0.2436, 0.2099, 0.7039], ["H", "4a", 0.2473, 0.2233, 0.0324], ["H", "4a", 0.2989, 0.0034, 0.9513], ["H", "4a", 0.3584, 0.2875, 1.0208]], "relaxed_in": "r²SCAN", "starting_structure": "a measured one from the Crystallography Open Database"}, "ground_state": {"method": "r²SCAN", "program": "dft", "energy_above_hull_meV_per_atom": 343, "magnetic_order": "none"}, "notes_on_the_results": {"notes": ["This run failed a check, so its figures are only in these notes, as calculated, and aren't given as values. The polar vibrations' springs are so weak, above all that of the one at 19 cm⁻¹, that an error of 0.06 eV/Å² in the force constants could change the result by more than a quarter. That vibration's kinetic energy is 89% O.", "The electrons' response keeps r²SCAN's own gap, which is about 3.9 eV on its k-mesh, though a mesh can miss the band edges. The cell is clamped, as above its acoustic resonances, so the part that a piezoelectric strain adds is left out.", "r in pm/V, with its electrons' and its ions' parts in brackets, and x along a, y along b and z normal to both: r₆₂ = −3.97 (−0.19, −3.79), r₃₃ = −2.79 (−0.25, −2.53), r₁₁ = +2.75 (+0.19, +2.56), r₂₃ = +1.33 (+0.29, +1.04), r₄₂ = −1.12 (+0.29, −1.41), r₅₁ = −0.76 (−0.32, −0.44), and the other independent entries are smaller.", "The largest coefficient for any polarisation of the light and direction of the field is 4.27 pm/V, for light polarised at θ = 83° from z and φ = 43° from x, and a field at θ = 85° from z and φ = −74° from x. The clamped permittivity along that field is 6.19.", "Of that coefficient, taken as positive, the electrons give +0.12 pm/V and the ions +4.16. The ions' largest parts come from the vibrations at 19 cm⁻¹ (+1.87 pm/V, with its kinetic energy 89% on O), 58 cm⁻¹ (+1.71 pm/V, with 75% on O and 16% on N) and 107 cm⁻¹ (+1.02 pm/V, with 54% on O, 20% on C, 13% on H and 10% on N). With the force constants stiffer by an assumed error of 0.06 eV/Å², the largest r would be about 2.21 pm/V. With them as much softer, it could change far more.", "The electrons' refractive index n at low frequency is 1.417 for light polarised at θ = 71° from z and φ = 0° from x; 1.541 at θ = 19° from z and φ = 180° from x; 1.557 along b (x lies along a, and z is normal to a and b). A field E changes the refractive index n by −n³rE/2.", "The product n³r reaches 14.0 pm/V, for about the same light and field as r.", "The ratio of n³r to the clamped permittivity along the field reaches 2.39 pm/V, for light polarised at θ = 89° from z and φ = 139° from x, and a field at θ = 78° from z and φ = 45° from x. There n is 1.480, the clamped permittivity is 5.17, and r is 3.80 pm/V, of which the electrons give +0.15 pm/V and the ions +3.65. The ions' largest parts come from the vibrations at 19 cm⁻¹ (+1.26 pm/V, with its kinetic energy 89% on O) and 58 cm⁻¹ (+1.05 pm/V, with 75% on O and 16% on N). With the force constants stiffer by an assumed error of 0.06 eV/Å², the r in the largest n³r over the permittivity would be about 2.18 pm/V. With them as much softer, it could change far more."]}, "run_times": {"this_property": ["r²SCAN DFPT Raman tensors and χ⁽²⁾ with their ground state (30 atoms, 18 k-points, 48-point k-mesh for the density and further k-points of its own for the field's response): 45 s on 16 vCPUs (AMD EPYC).", "r²SCAN DFPT Γ-point phonons, permittivity and Born charges with their ground state (30 atoms, 36 k-points, further k-points of its own for the field's response): 86 s on 16 vCPUs (AMD EPYC).", "Together these used 35 vCPU-minutes."]}}